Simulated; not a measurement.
{"formula": "AgMg2AlTe4", "space_group": "I-42m", "property": "point defect", "of": {"defect": "Tb on Ag's site"}, "method": {"name": "r²SCAN+rVV10 supercell at one k-point, searched from several starting structures in PBEsol, corrected for its size, and set against HSE06's band edges, with the 4f electrons of Tb held in the core, as many as Tb³⁺ has", "program": "VASP 6.6.1, with our DFT code for the band edges and the permittivity, and pydefect 0.10.1 for the correction", "known_error": "This sort of defect wasn't checked systematically, but donors' levels deeper than 0.1 eV were 0.4 eV from measured ones on average, and anion vacancies' 0.6 eV; any level at which the 4f shell of Tb gains or loses an electron is missing, and so is any charge that needs one; formation energies were 0.5 eV off for Schottky and Frenkel pairs, nearly all in halides, and a like calculation of neutral oxygen vacancies was 0.8 eV off."}, "notes": ["Charges from +2 to −2 were calculated, in a supercell of 48 atoms whose images lie 11.9 Å apart. There, at one mean-value k-point, away from Γ, VASP relaxed 19 defect structures with PBEsol, and then, with r²SCAN+rVV10, the best at each charge that the defect held. A relaxation stops, often at its first step in the second functional, once it is predicted to gain under 4 meV more in the first or 8 meV in the second, and that gain is counted. One that runs out of steps may have up to 50 meV left. The size correction (after Kumagai and Oba) uses a static permittivity of 8.0 to 8.1 by axis.", "Each charge's spin was chosen at a k-point that splits degenerate levels, and in PBEsol unless another came close there, so a higher one may be the true one. Only the nearest neighbours are listed, so longer bonds may be left out.", "The remaining notes are on the crystal's structure and ground state.", "r²SCAN+rVV10 puts Cu's and Ag's filled d levels too high, so such a compound's gap is typically 0.6 to 1.1 eV too narrow, and can close.", "With spin–orbit coupling a gap in r²SCAN+rVV10 is usually too narrow, so it needn't be nearer the real one than the gap without."], "caution": "Some of these results are doubtful; see the notes after them.", "structure": {"cell": {"a": 6.402, "c": 12.414}, "sites": [["Ag", "2a", 0, 0, 0], ["Mg", "4d", 0, 0.5, 0.25], ["Al", "2b", 0, 0, 0.5], ["Te", "8i", 0.2378, 0.2378, 0.3794]], "relaxed_in": "r²SCAN+rVV10", "starting_structure": "a calculated one from the Alexandria database"}, "values": {"stable_charges": null, "transition_levels": null, "formation_energy_with_fermi_level_at_valence_band_top_eV": null, "formation_energy_with_fermi_level_in_mid_gap_eV": null}, "ground_state": {"method": "r²SCAN+rVV10", "program": "our DFT code", "energy_above_hull_meV_per_atom": 6, "magnetic_order": "none"}, "notes_on_the_results": {"notes": ["The band edges are HSE06's, by our DFT code, 2.7 eV apart. Aligned by the mean electrostatic potential, HSE06's valence-band top lies 0.31 eV below r²SCAN+rVV10's, and its conduction-band bottom 0.07 eV above r²SCAN+rVV10's, whose gap is 2.30 eV with the supercell's settings. These values leave out spin–orbit coupling, which narrows the ground state's gap by 0.19 eV. Unless it is said below, a deep level stays put while those edges move, so its depth changes by that edge's shift.", "The defect's levels aren't settled, since at a charge of −2 the whole cell rearranged. Started from the same rearrangement, the perfect supercell gains nothing that matters in PBEsol, so the rearrangement is the defect's own, and reaches too far for this cell.", "The study goes on without counting those runs of the defect, so none of the numbers below is settled. As the Fermi level rises through the gap, the defect's charge goes from +2 to +1, then 0. (+2/+1) lies 1.59 eV above the valence-band top and 1.09 eV below the conduction-band bottom. (+1/0) lies 2.36 eV above the valence-band top and 0.31 eV below the conduction-band bottom.", "At a charge of +2, it has 4 Te at 2.95 Å, where Ag had 4 Te at 2.81 Å. At a charge of +1, with one unpaired electron and 77% of the atoms' spin on one Tb, it has 4 Te at 2.98 Å, where Ag had 4 Te at 2.81 Å. At a charge of 0, it has 4 Te at 2.95 to 3.16 Å and 2 Mg at 3.43 to 3.53 Å, where Ag had 4 Te at 2.81 Å, and lies 0.5 Å off the site, and 2 Mg atoms have moved 0.7 to 0.8 Å towards the defect's site.", "Formation energy, not settled: 2.70 eV with the Fermi level in mid-gap (0.03 eV at the valence-band top and 3.98 eV at the conduction-band bottom), under the conditions of growth that favour the defect most, with chemical potentials, counted from the elements at 0 K, of −3.58 eV for Tb and 0.00 eV for Ag, in equilibrium with elemental Ag, solid MgTe from the Materials Project, solid AgAlTe₂ from the Materials Project, solid Tb₂Te₃ from the Materials Project and solid MgAl₂Te₄ (structure by analogy). These energies put the crystal 6 meV per atom above its competing phases of other formulas, which is within the functional's error, so it is taken as level with them, which narrows the chemical potentials' range or fixes them.", "At a charge of +1 the defect can capture a hole from the valence-band top, which frees 1.59 eV. Its luminescence isn't settled, since its levels aren't, so these numbers are only for information. The atoms then move, by 2.1 amu^½ Å in mass-weighted distance, and give 0.12 eV to phonons, so the emission peaks at 1.47 eV. Of that relaxation, 0.07 eV is the correction for the cell's size, mostly for the ions' polarisation beyond it. The motion and its forces are only those within the cell. They relax too little within the cell for the phonons' energy to be told from noise, but by a classical estimate the band is 0.19 eV wide at half its height at 300 K. As it came, that energy is 28 meV, for a Huang–Rhys factor of 4.2, which is only for information. The two states' parabolas cross 4.5 eV up, which is the classical barrier to capture without light. Any error in HSE06's gap passes into these energies.", "At a charge of −2 at least one starting structure didn't settle, or rearranged the whole cell, and is left out. The spin isn't settled, since with two unpaired electrons the charge of 0 lies only about 0.02 eV higher than with none. The 4f electrons of Tb are held in the core, so any band edge, level or trapping that they would bring is left out.", "These further numbers aren't settled. Another state at a charge of −2 isn't counted, since the whole cell rearranged. If it is counted, then by r²SCAN+rVV10's own states, at +2, +1, 0, −1 and −2, (0/−2) lies 0.10 eV below the conduction-band bottom."]}, "run_times": {"this_property": ["Our DFT code, r²SCAN single point, 2 runs (8 atoms): 10 s (36 k-points) and 26 s (147 k-points) on 4 vCPUs.", "Our DFT code, r²SCAN single point with band energies, 3 runs (8 atoms): from 5 s (75 k-points, bands at 4 k-points) to 17 s (36 k-points, bands at 39 k-points) on 4 vCPUs (Intel Xeon 6975P-C), summing to 30 s.", "Our DFT code, HSE06 single point with band energies (8 atoms, 75 k-points, bands at 3 k-points): 78 s on 16 vCPUs (AMD EPYC).", "Our DFT code, r²SCAN DFPT Γ-point phonons, permittivity and Born charges with their ground state (8 atoms, 75 k-points, 7×7×7 k-mesh for the density and further k-points of its own for the field's response): 43 s on 16 vCPUs (AMD EPYC).", "pydefect, finite-size charge corrections, 20 runs: 1 to 4 s each on 4 vCPUs (AMD EPYC), summing to 45 s.", "Its runs, timed or not, include those on the perfect crystal, and any on an element, but not those behind its hull of competing phases."]}}